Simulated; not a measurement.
{"formula": "Na2PdO2", "space_group": "Immm", "property": "Bader charges", "method": {"name": "r²SCAN, with Bader's analysis of the density", "program": "our DFT code", "known_error": "In our tests on over 100 crystals, our DFT code's and VASP's mean charges of an element differed by 0.01 e in the median, and by about 0.3 e at most, in perchlorates, where our DFT code's match a calculation with all the electrons."}, "notes": ["A Bader charge is not an oxidation state: in a salt it's usually smaller, and in an alloy it also counts how the atoms share the space.", "Our own script averages the atoms' charges, and gives any maximum of the density on a bond between two like atoms of a non-metal or metalloid to those atoms.", "The remaining notes are on the crystal's structure and ground state.", "In our tests on compounds of Rh, Ir, Pd, Pt or Au with oxygen or a halogen, the gap in r²SCAN was typically 30 to 50% narrower than HSE06's, which may itself be too wide."], "values": {"mean_charges_e": {"Na": 0.85, "Pd": 0.63, "O": -1.17}, "mean_basin_volumes_Å3": {"Na": 8.6, "Pd": 22.2, "O": 14.0}}, "structure": {"cell": {"a": 3.071, "b": 4.549, "c": 9.63}, "sites": [["Na", "4i", 0, 0, 0.3201], ["Pd", "2a", 0, 0, 0], ["O", "4j", 0.5, 0, 0.14]], "relaxed_in": "r²SCAN", "starting_structure": "a calculated one, made by putting other elements into a structure from the Materials Project or the Crystallography Open Database and relaxing it with the learned potential PET-OMat"}, "ground_state": {"method": "r²SCAN", "program": "our DFT code", "energy_above_hull_meV_per_atom": 0, "magnetic_order": "none"}, "run_times": {"this_property": ["Our DFT code, r²SCAN single point with Bader charges (5 atoms, 512 k-points): 6 s on 4 vCPUs (Intel Xeon)."]}}